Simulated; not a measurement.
{"formula": "CmIr2", "space_group": "Fd-3m", "property": "relaxed structure and formation energy", "method": {"name": "r²SCAN", "program": "dft", "known_error": "On compounds of Pa to Cm in our tests, with or without rVV10, it missed over 50 measured formation enthalpies by 0.07 to 0.08 eV per atom and 147 volumes by 2.2% on average."}, "notes": ["DFT took every step of the relaxation. No distortion of lower symmetry was looked for, except any that an order of spins or orbitals brings, so the crystal may be unstable against one.", "The hull is built from a list of measured and predicted phases of these elements, in the same method. Most of those were relaxed by a learned potential and then loosely by DFT, which in a few left the potential's cell as it was.", "In our tests the cohesive energies of 22 transition metals missed by 0.4 eV per atom on average, and a compound carries its elements' errors in proportion.", "In our tests the cohesive energies of Th to Cm missed by up to 1 eV per atom.", "The density takes Cm's mass number as 247.", "The states at the Fermi level are averaged over about 0.1 eV.", "Our list of phases has no other structure of this formula, so none was compared.", "Nearly all the compounds of Cm from which the hull is built are copies of like elements' compounds, so a missing competing phase is likelier than usual.", "Curium has no stable isotope, so this crystal is radioactive.", "r²SCAN can choose the wrong magnetic order in a metal."], "caution": "Some of these results are doubtful; see the notes after them.", "values": {"formation_energy_eV_per_atom": -0.771, "energy_above_hull_meV_per_atom": 0, "cohesive_energy_eV_per_atom": 6.78, "band_gap_eV": 0.0, "states_at_fermi_level_per_eV_per_atom": 0.45, "unenhanced_sommerfeld_coefficient_mJ_per_K2_per_mol_of_atoms": 1.07, "density_g_per_cm3": 19.18, "volume_Å3_per_atom": 18.23, "magnetic_order": "ferromagnetic", "kind_of_order_is_decided_in_this_method": true, "net_moment_μB_per_formula_unit": 6.99, "formation_energy_with_spin_orbit_eV_per_atom": -0.796, "band_gap_with_spin_orbit_eV": 0.0, "states_at_fermi_level_with_spin_orbit_per_eV_per_atom": 0.65, "dimensions_of_bonding": 3, "is_polar": false, "nearest_neighbours_Å": {"Ir–Ir": 2.68, "Cm–Ir": 3.15}, "neighbours": {"Cm": "12 Ir at 3.15 Å and 4 Cm at 3.29 Å", "Ir": "6 Ir at 2.68 Å and 6 Cm at 3.15 Å [icosahedron]"}, "lowest_mixture_of_other_formulas": [{"formula": "Cm2Ir3", "space_group": "Cmce", "share_of_atoms": 0.556, "formation_energy_eV_per_atom": -0.696, "structure_is_by_analogy": true}, {"formula": "CmIr3", "space_group": "R-3m", "share_of_atoms": 0.444, "formation_energy_eV_per_atom": -0.559, "structure_is_by_analogy": true}], "energy_above_that_mixture_meV_per_atom": -137}, "structure": {"origin_choice": 2, "cell": {"a": 7.591}, "sites": [["Cm", "8a", 0.125, 0.125, 0.125], ["Ir", "16d", 0.5, 0.5, 0.5]], "relaxed_in": "r²SCAN", "before_relaxation": {"source": "a measured one from the Crystallography Open Database", "space_group": "Fd-3m", "origin_choice": 2, "cell": {"a": 7.561}, "sites": [["Cm", "8a", 0.125, 0.125, 0.125], ["Ir", "16d", 0.5, 0.5, 0.5]]}}, "measured": ["Measured at an unlisted temperature: a = 7.561 Å (Erdmann and Keller, Journal of Solid State Chemistry 7, 40, 1973; COD 1524325). The relaxed volume is 1.2% larger."], "notes_on_the_results": {"notes": ["The values with spin–orbit coupling rest on a further run, with no atom moved and the spins started along c. All the others leave it out. With Pa to Cm we haven't tested the coupling's effect on the formation energy, which can differ much between functionals. The coupling's change in the states at the Fermi level is so large that it may come from a sharp peak in the density of states, and is then unreliable.", "The formation energy is relative to antiferromagnetic distorted double hcp Cm and fcc Ir.", "The relaxed crystal is itself among the listed phases, and the Materials Project or the COD lists a sample in its space group."]}, "run_times": {"relaxation_and_ground_state": ["r²SCAN single point, 8 runs (spin-polarised): from 7 s (6 atoms, 432 k-points, light settings) to 56 s (6 atoms, 9×9×9 k-mesh) on 4 vCPUs, summing to 2.8 min.", "r²SCAN single point, 2 runs (12 atoms, spin-polarised): 13 s (216 k-points, light settings) and 23 s (512 k-points) on 16 vCPUs (Intel Xeon).", "r²SCAN single point (24 atoms, 108 k-points, spin-polarised, light settings): 6 s on one H100 GPU.", "r²SCAN relaxation (6 atoms, 7×7×7 k-mesh, spin-polarised, 5 steps): 22 s on 4 vCPUs (AMD EPYC 9R45).", "r²SCAN single point with band energies (6 atoms, 1,024 k-points, bands at 72 k-points, spin-polarised): 47 s on 16 vCPUs (Intel Xeon).", "r²SCAN single point with density of states (6 atoms, 6×6×6 k-mesh, 12×12×12 k-mesh for the density of states, spin-polarised): 7 s on 16 vCPUs (Intel Xeon).", "r²SCAN+SOC single point with density of states (6 atoms, 6×6×6 k-mesh, 12×12×12 k-mesh for the density of states): 4.2 min on 4 vCPUs (Intel Xeon Platinum 8488C).", "Together these used 54 vCPU-minutes and 6 s of an H100."]}}